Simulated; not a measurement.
{"formula": "TaPd4In", "space_group": "C2/m", "property": "orbital make-up of the electronic states", "method": {"name": "r²SCAN, with Löwdin's projections of the states", "program": "our DFT code", "known_error": "In our tests on 61 crystals, our DFT code and VASP agreed within 0.05 eV on a centre and 1 point on a share nine times in ten, but another choice of orbitals often changes a share by 10 to 60% of itself, and typically moves a centre by 0.1 eV, or by 0.3 for an early metal's d and 0.7 for a metal's p."}, "notes": ["Our DFT code projects the states on free atoms' orbitals, made orthogonal by Löwdin's method, and our own script averages over energy, so counts and shares are approximate.", "A shell's centre is the mean energy of the middle 80% of its filled states, over all its element's atoms, and its marks are the means around their 10% and 90% points. Its count includes its share of the bonds, so a formally empty shell has one too.", "Energies are from the Fermi level, and states are counted down to −12 eV, or −17 for Ta 5d, In 5s and In 5p. A shell may have gaps between its marks, so its centre is a mean and needn't be a level. Weight in a distant band can pull a mark far out, and the centre too.", "Densities of states are of both spins, and are converged to about 5%, except beside narrow peaks and in dips. Those at the Fermi level are averaged over about 0.1 eV, so beside a steep edge they take in its tail.", "The rest of the states lies in shells that aren't named, such as most elements' outer s, or in no orbital, as between the atoms. Most metals' empty p shells aren't projected on, so their neighbours' counts and shares take in part of that weight.", "These states are calculated without spin–orbit coupling, which would split In 5p and Ta 5d."], "values": {"filled_shells": {"Ta 5d": {"electrons_per_atom": 3.7, "centre_eV": -2.94, "lower_mark_eV": -5.2, "upper_mark_eV": -0.3}, "Pd 4d": {"electrons_per_atom": 9.3, "centre_eV": -3.24, "lower_mark_eV": -5.0, "upper_mark_eV": -1.5}, "In 5s": {"electrons_per_atom": 1.0, "centre_eV": -6.56, "lower_mark_eV": -8.6, "upper_mark_eV": -1.9}, "In 5p": {"electrons_per_atom": 2.2, "centre_eV": -3.56, "lower_mark_eV": -6.7, "upper_mark_eV": -0.6}}, "states_at_the_fermi_level_per_eV_per_atom": 0.54, "mean_states_per_eV_per_atom_in_ranges_from_the_fermi_level": {"−1.5 to 0 eV": 0.7, "−0.3 to 0 eV": 0.46, "0 to 0.3 eV": 0.52, "0 to 1.5 eV": 0.45}, "shares_at_the_fermi_level_percent": {"Ta 5d": 42, "Pd 4d": 33, "In 5p": 10, "In 5s": 2, "the rest": 13}, "states_at_the_fermi_level_per_eV_per_atom_of_its_element": {"Ta 5d": 1.37, "Pd 4d": 0.27, "In 5s": 0.073, "In 5p": 0.32}}, "structure": {"cell": {"a": 9.372, "b": 3.007, "c": 7.445, "beta": 113.37}, "sites": [["Ta", "2a", 0, 0, 0], ["Pd", "4i", 0.3341, 0, 0.1603], ["Pd", "4i", 0.3386, 0, 0.6766], ["In", "2c", 0, 0, 0.5]], "relaxed_in": "r²SCAN", "starting_structure": "a calculated one from the Alexandria database"}, "ground_state": {"method": "r²SCAN", "program": "our DFT code", "energy_above_hull_meV_per_atom": 67, "magnetic_order": "none"}, "notes_on_the_results": {"notes": ["Within 1.5 eV of the Fermi level the density of states, per eV and atom and averaged over about 0.1 eV, is highest (1.56) at the lower end of that range. Within 1.5 eV of the Fermi level it is lowest (0.40) at +0.45 eV."]}, "run_times": {"this_property": ["Our DFT code, r²SCAN single point with density of states (6 atoms, 13×13×13 k-mesh, 24×24×24 k-mesh for the density of states): 1.8 min on 16 vCPUs (AMD EPYC)."]}}